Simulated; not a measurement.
{"formula": "Ba2Cu3O4Cl2", "space_group": "I4/mmm", "property": "surface energy and work function", "of": {"face": "(1 0 1)", "termination": "half a plane of Cu, with Ba at 0.70 Å beneath it as cut"}, "method": {"name": "r²SCAN on a slab", "program": "dft", "known_error": "In our r²SCAN tests on four faces of Fe and Ni, work functions were 0.25 to 1.0 eV too low, and Fe's mean surface energy matched measurement; other magnets' are untested."}, "notes": ["The slab was started in the crystal's magnetic order, and no other was tried at the face.", "The surface stress is rough: in our test on one face of a metal, it went from 0.8 to 1.9 N/m with the mesh and the thickness.", "The moments are sizes, for each element's outermost atoms, however deep those lie. Each is within a sphere whose radius is about 0.4 of its atom's shortest bond, so a change in that bond at the face changes the value by that alone.", "The cut leaves half of one plane on each side, and a face that ends in a whole plane can have very different values.", "The cut breaks 9.6 Ba–O (2.77 Å), 4.8 Ba–Cl (3.17 Å) and 4.8 Cu–O (1.94 Å) bonds per nm², for the two new faces together.", "The slab is bare and stoichiometric. A learned potential (PET-OMat) chose its cut and starting positions, from which r²SCAN relaxed it. A reconstruction may have been missed, and no other thickness was tried.", "The remaining notes are on the crystal's structure and ground state.", "Without a U, r²SCAN can turn an insulating oxide or halide with moments into a metal.", "r²SCAN can give a metal moments that are too large, or that the real one lacks, and can choose the wrong order."], "caution": "Some of these results are doubtful; see the notes after them.", "structure": {"cell": {"a": 5.495, "c": 14.151}, "sites": [["Ba", "4e", 0, 0, 0.3623], ["Cu", "2a", 0, 0, 0], ["Cu", "4c", 0, 0.5, 0], ["O", "8h", 0.2475, 0.2475, 0], ["Cl", "4d", 0, 0.5, 0.25]], "relaxed_in": "r²SCAN", "starting_structure": "a measured one from the Crystallography Open Database", "slab": {"atoms": 66, "thickness_A": 15.4, "surface_cell": {"a": 8.07, "b": 10.99, "gamma": 70.1}}}, "values": {"surface_energy_J_per_m2": 0.86, "work_function_eV": null, "tensile_surface_stress_averaged_over_directions_N_per_m": -0.3, "outer_atoms_move_out_from_slab_middle_A": {"Cu": -0.3}, "moment_within_spheres_of_topmost_atoms_μB": {"Cu": 0.05}, "their_moment_within_spheres_in_the_crystal_μB": {"Cu": 0.49}}, "ground_state": {"method": "r²SCAN", "program": "dft", "energy_above_hull_meV_per_atom": 2, "magnetic_order": "ferrimagnetic", "kind_of_order_is_decided_in_this_method": false}, "notes_on_the_results": {"notes": ["The crystal has next to no gap, but the slab has one of 0.25 eV, and its Fermi level is taken at the middle of that. So its levels are unreliable, and aren't given as values.", "Another cut of this face gives 0.88 J/m², as the mean of its two sides.", "The remaining notes are on the crystal's structure and ground state.", "The magnetic order is undecided, since the lowest states are too close to rank with confidence."]}, "run_times": {"this_property": ["The learned potential PET-OMat, first guess at the structure, which DFT may not use (11 atoms): 7 s on 4 vCPUs (AMD EPYC).", "The learned potential PET-OMat, screening and relaxations of candidate slabs, 3 runs (at most 96 atoms): from 1.8 min (1 face) to 4.5 min (12 faces) on 16 vCPUs (AMD EPYC), summing to 8.3 min.", "r²SCAN relaxation in a fixed cell, 5 runs (spin-polarised, cell with vacuum): from 22 s (22 atoms, 49 k-points, 5 steps) to 8.7 min (66 atoms, 20 k-points, 6 steps) on 16 vCPUs, summing to 24 min.", "r²SCAN single point, 10 runs (spin-polarised): from 60 s (11 atoms, 10×10×10 k-mesh) to 7.7 min (66 atoms, 25 k-points, cell with vacuum) on 16 vCPUs, summing to 32 min.", "r²SCAN single point with band energies, 2 runs (66 atoms, spin-polarised, cell with vacuum): 3.2 min (25 k-points, bands at 14 k-points) and 12 min (35 k-points, bands at 17 k-points) on 16 vCPUs.", "Together these used 21 vCPU-hours.", "These runs were for 5 cuts of its faces together."]}}